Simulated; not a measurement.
{"formula": "MgAg8Sn2", "space_group": "C2/m", "property": "optical response and colour of a metal", "method": {"name": "r²SCAN", "program": "dft", "known_error": "In our tests on 21 metals, its reflectance near 633 nm missed the measured one by 4 percentage points in the median, but by 19 to 28 in copper, TiN and AuAl₂, and in an earlier test by 38 in VN."}, "notes": ["The spectrum is that of independent particles, without local fields or spin–orbit coupling. The free electrons' damping isn't calculated, but taken as 0.1 eV. The transitions between bands are smeared by 0.1 eV, and their lifetimes, which would smooth peaks and dips, are left out.", "A reflectance is a flat surface's at normal incidence, and the colour is that of its mirror reflection in daylight. They and ε are means over polarisations. The film is free-standing and has that mean ε, and the sunlight is AM1.5G. The sphere is far smaller than the wavelength, and a value for a range is a mean over photon energy.", "r²SCAN puts the filled d bands of Ag too high, so any transitions from them begin too low, in a true metal by some tenths of an eV.", "The lowest plasmon is taken as the first energy at which ε₁ rises through zero with an ε₂ under 2, or under 5 if that zero is sharp. The strongest peak of energy loss can lie far higher. Over 8 eV ε₁ often grazes zero, so the plasmon can be many eV wide, and another zero could have counted. Its energy hasn't been tested against measurement.", "The remaining notes are on the crystal's structure and ground state.", "r²SCAN puts grey tin, the reference for Sn, about 0.1 eV per atom too far below white tin, the metal (against the real difference in Mehl et al., arXiv:2010.07168). So a metal's formation energy can be about 0.1 eV too high for each Sn atom, as our fit to measured intermetallics also finds, with a wide scatter. That changes its energy above the hull only where elemental Sn is a competing phase."], "values": {"unscreened_plasma_energy_of_free_electrons_eV": 5.93, "least_unscreened_plasma_energy_over_polarisations_eV": 5.57, "polarisation_of_plasmon_and_onset": "in the direction in which the crystal conducts best", "lowest_plasmon_eV": 9.0, "interband_onset_eV": null, "reflectance_percent": {"450 nm": 73, "550 nm": 75, "633 nm": 75, "650 nm": 75}, "permittivity_at_633_nm": {"ε1": -20, "ε2": 20}, "interband_ε2": {"0.5 eV": 119, "0.75 eV": 61, "1 eV": 48, "1.25 eV": 36, "1.5 eV": 29, "2 eV": 19, "3 eV": 6.6, "5 eV": 3.6}, "plasmonic_quality_−ε1/ε2_at_633_nm": 0.98, "colour_CIELAB": {"L*": 90, "a*": -1, "b*": 1, "C*": 1}, "sunlight_absorbed_by_an_opaque_piece_percent": 23, "daylight_through_a_10_nm_film_percent": 22, "width_of_hyperbolic_range_eV": 0.0, "absorption_of_a_small_sphere_in_water_um2_per_um3": {"400 to 700 nm": 14, "700 to 1350 nm": 2.9}, "mean_interband_ε2_from_800_to_2500_nm": 52}, "structure": {"cell": {"a": 15.372, "b": 4.173, "c": 6.62, "beta": 105.32}, "sites": [["Mg", "2a", 0, 0, 0], ["Ag", "4i", 0.0857, 0, 0.4537], ["Ag", "4i", 0.1775, 0, 0.9176], ["Ag", "4i", 0.3688, 0, 0.8175], ["Ag", "4i", 0.4563, 0, 0.2677], ["Sn", "4i", 0.277, 0, 0.3502]], "relaxed_in": "r²SCAN", "starting_structure": "a calculated one from the Alexandria database"}, "ground_state": {"method": "r²SCAN", "program": "dft", "energy_above_hull_meV_per_atom": 41, "magnetic_order": "none"}, "notes_on_the_results": {"notes": ["The free electrons' plasma energy is 5.93 eV (6.2 at 35° from a, 6.0 at 19° from c and 5.6 along b). The plasmon is given for light polarised in the direction in which the crystal conducts best. With the transitions between bands, the lowest plasmon lies at 9.00 eV, where that polarisation's ε₁ rises through zero and ε₂, with the free electrons' part, is 1.7.", "For light polarised in the direction in which the crystal conducts best, the ε₂ of the transitions between bands is already over 1 at 0.3 eV, the lowest energy that is looked at, so no onset is given. A clear window, in which it stays under 1 just above the plasmon, is looked for only where the plasmon lies under 5 eV.", "At 633 nm, depending on the polarisation, the reflectance runs from 72 to 78%, a contrast of 6 points.", "The absorption of a small sphere of it in water has no strong, clear peak between 0.5 and 5 eV, but rises to 122 μm² per μm³ by 5 eV. The sphere's plasmon needs ε₁ near −3.5 and a small ε₂."]}, "run_times": {"this_property": ["r²SCAN single point with independent-particle optics (11 atoms, 336 k-points, 157 bands, k·p interpolation between the k-points): 52 s on 16 vCPUs (AMD EPYC)."]}}